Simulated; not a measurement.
{"formula": "BaCu2TiS4", "space_group": "I222", "property": "effective masses", "method": {"name": "r²SCAN without spin–orbit coupling or phonons, as the bare bands' conductivity masses, averaged over each edge's carriers at 300 K", "program": "The DFT code and BoltzTraP2 26.3.1"}, "notes": ["A carrier's mass is the harmonic mean over directions.", "The distance to the next band is the least at one k-point, among the states within 0.1 eV of the edge.", "Coordinates of k are in the reciprocal axes of the conventional cell.", "The remaining notes are on the crystal's structure and ground state.", "r²SCAN puts Cu's and Ag's filled d levels too high, so such a compound's gap is typically 0.6 to 1.1 eV too narrow, and can close."], "caution": "Some of these results are doubtful; see the notes after them.", "structure": {"cell": {"a": 6.009, "b": 7.464, "c": 8.24}, "sites": [["Ba", "2a", 0, 0, 0], ["Cu", "4j", 0, 0.5, 0.1506], ["Ti", "2c", 0, 0, 0.5], ["S", "8k", 0.2117, 0.1751, 0.667]], "relaxed_in": "r²SCAN", "starting_structure": "a calculated one from the Alexandria database"}, "values": {"electron_mass_mₑ": 1.6, "electron_masses_by_direction_mₑ": {"along c": 0.95, "along a": 1.4, "along b": 5.3}, "electron_density_of_states_mass_mₑ": 1.8, "effective_density_of_conduction_states_at_300_K_per_cm3": 6.3e+19, "conduction_bottom_at": "zone-boundary point k = (0, 0, 1)", "distance_to_the_next_conduction_band_eV": 0.13, "hole_mass_mₑ": 0.63, "hole_masses_by_direction_mₑ": {"along c": 0.41, "along b": 0.57, "along a": 1.6}, "hole_density_of_states_mass_mₑ": 0.7, "effective_density_of_valence_states_at_300_K_per_cm3": 1.5e+19, "valence_top_at": "zone-boundary point k = (0, 0, 1)", "distance_to_the_next_valence_band_eV": 1.22}, "ground_state": {"method": "r²SCAN", "program": "dft", "energy_above_hull_meV_per_atom": 90, "magnetic_order": "none"}, "notes_on_the_results": {"notes": ["The gap of these bands, 0.87 eV, is well under HSE06's with spin–orbit coupling, 1.70, so their edges may be other states than the real ones, or have other shapes.", "The remaining notes are on the crystal's structure and ground state.", "The crystal lies 90 meV per atom above another structure of this formula, one from our own calculations in space group Ama2."], "on_the_method": {"known_error": "These bands' gap is far from HSE06's, which our tests don't cover, and a light band's mass can then be off by a factor of two or more."}}, "run_times": {"this_property": ["r²SCAN single point with band energies, 2 runs (8 atoms, 5×5×5 k-mesh): 15 s (bands at 59 k-points) and 17 s (bands at 46 k-points) on 4 vCPUs (AMD EPYC).", "r²SCAN single point with band energies, 4 runs (8 atoms, 5×5×5 k-mesh): from 10 s (bands at 166 k-points) to 14 s (bands at 320 k-points) on 16 vCPUs (AMD EPYC), summing to 48 s.", "BoltzTraP2, band interpolation and Boltzmann transport (8 atoms, 3 bands, 399 irreducible k-points): 17 s on 4 vCPUs (AMD EPYC).", "Together these used 16 vCPU-minutes."]}}